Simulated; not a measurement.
{"material": "SnP₃ on AlN(10-10)", "family": "contacts to nitride semiconductors", "design": {"semiconductor": "AlN", "face": "(10-10)", "contact": "SnP3"}, "name": "SnP₃ on AlN(10-10)", "semiconductor": "AlN", "semiconductor_face": "(10-10)", "contact": "SnP3", "contact_structure": "relaxed from COD 1527463", "contact_space_group": "R-3m", "spin": "none, so any magnetic order is left out", "terminating_element": null, "segregated_element": null, "method": "Periodic cells of alternating semiconductor and contact, each with two interfaces and its own orientation of the contact, which takes the strain. The learned potential PET-MAD chose each cell's endings and arrangement. Our DFT code then relaxed all but the semiconductor's middle in r²SCAN (PAW, 480 eV). A barrier joins r²SCAN's Fermi level to the bulk's HSE06 band edges through the electrostatic potential in that middle, with spin–orbit coupling in the valence edge. It and the interface energy are means of the cell's two interfaces. The interface energy is against the bulk semiconductor and the strained contact, whose strain energy is the learned potential's, at the chemical potentials given, which are in the middle of any range that is left free, and against the pure element for any added atoms. That with no reservoir has each cell at the potentials that favour it least, of those that the two crystals allow. A relaxation has settled once its forces are under 0.12 eV/Å and the next step promises under 0.03 eV, or once they are under 0.35 eV/Å and two steps have gained under 0.03 eV.", "check_against_measurements": {"summary": "This method failed its comparison with measurements on such contacts. Against published electron barriers of 13 contacts on GaN and AlN, it was 1.16 eV off (root mean square), though studies of n-type and p-type layers differ by more than that among themselves. Within one study, the difference between two contacts was 1.00 eV off, which is worse than the 0.42 eV of predicting none. AlGaN₂, BN, most compounds and interface energies are unchecked. That comparison came before the search was made to favour stoichiometric faces, and a rerun of most of its cases was still worse than predicting none. The calculated gaps of GaN and AlN are 3.15 and 5.61 eV, against a measured 3.43 (Liu et al., MRS Proceedings) and 6.02 (Physical Review B 82, 075208, 2010). So these values are this method's, and aren't known to be a real contact's.", "properties": {}}, "notes": ["every interface is clean and at 0 K; the search lets the outer 3 to 4 Å of each crystal mix, which for a reactive metal can take up most or all of the contact, as that may be only 11 Å thick", "the search is short and can miss the lowest arrangement, and the barriers have no image lowering or band bending", "the k-mesh is shifted to leave out the zone's centre, so states at a band's very edge aren't sampled; a negative barrier means that the Fermi level lies in the band, and its size is rough", "VASP supplied the band edges' small steps from the k-mesh to the true extrema, and the spin–orbit shift", "in choosing the cells, any more or less N than a stoichiometric face has was priced at whichever end of the semiconductor's range of chemical potentials favours it least"], "electron_barrier_eV": 2.47, "hole_barrier_eV": 3.14, "hse06_band_gap_eV": 5.61, "interface_energy_J_per_m2": 1.85, "interface_energy_with_no_reservoir_J_per_m2": 1.88, "values_are": "means over the cells", "cells_without_a_result": 0, "barrier_standard_error_eV": 0.19, "barrier_standard_error_is": "from the 0.27 eV by which such a contact's cells usually scatter", "chemical_potentials_against_the_elements_eV": {"Al": -1.63, "N": -1.63, "Sn": -0.11, "P": -0.04}, "cells": [{"contact_face": "(11-20)", "contact_strains_percent": [6.0, -5.0], "area_angstrom2": 46.3, "formula": "Al54N54P22Sn6", "electron_barrier_eV": 2.53, "hole_barrier_eV": 3.08, "interface_energy_J_per_m2": 1.86, "rough_electron_barriers_at_the_semiconductors_upper_and_lower_faces_from_the_field_in_its_middle_eV": [2.46, 2.61], "k_mesh": [6, 4, 1], "largest_force_eV_per_angstrom": 0.049, "relaxation_settled": true, "thickest_mixed_layer_angstrom": 0.0, "contact_atoms": 28, "contact_atoms_over_3.6_angstrom_from_the_semiconductors": 20, "structure_from_the_learned_potential": {"lattice_angstrom": [[3.106, 4.974, 0.0], [-6.212, 4.974, 0.0], [1.791, -2.621, 37.654]], "species": ["P", "P", "Sn", "Sn", "P", "P", "P", "P", "Al", "Al", "N", "N", "Al", "N", "N", "N", "N", "Al", "Al", "Al", "Al", "Al", "Al", "N", "N", "N", "N", "N", "N", "Al", "Al", "Al", "Al", "N", "Al", "N", "Al", "N", "Al", "N", "Al", "N", "Al", "N", "Al", "N", "Al", "N", "Al", "N", "Al", "N", "Al", "N", "Al", "N", "Al", "N", "Al", "N", "Al", "N", "Al", "N", "Al", "N", "Al", "N", "Al", "N", "Al", "N", "Al", "N", "Al", "N", "Al", "N", "Al", "N", "Al", "N", "Al", "N", "Al", "N", "Al", "N", "Al", "N", "Al", "N", "Al", "Al", "Al", "N", "N", "N", "N", "Al", "N", "N", "Al", "Al", "Al", "N", "Al", "Al", "N", "N", "N", "Al", "N", "Al", "Al", "N", "P", "P", "P", "P", "Sn", "Sn", "P", "P", "P", "P", "P", "P", "Sn", "Sn", "P", "P", "P", "P", "P", "P"], "cartesian_positions_angstrom": [[2.574, 5.216, -15.146], [-2.446, 5.475, -15.106], [0.91, 2.838, -15.023], [-0.865, 7.766, -14.991], [-5.439, 4.645, -13.489], [-3.734, 6.03, -13.414], [-0.659, 3.289, -12.882], [-2.674, 2.256, -12.705], [-3.103, 5.096, -11.248], [0.023, 5.081, -11.234], [-3.085, 3.13, -11.241], [-0.027, 3.138, -11.233], [-3.083, 9.8, -11.149], [-3.13, 8.01, -11.055], [-1.529, 5.596, -10.358], [1.589, 5.592, -10.338], [-4.671, 5.546, -10.326], [-4.656, 7.433, -10.332], [-1.592, 7.489, -10.302], [-1.531, 2.5, -10.244], [-1.544, 5.003, -8.516], [1.554, 4.953, -8.509], [-4.656, 4.974, -8.504], [1.509, 3.066, -8.532], [-1.552, 3.102, -8.51], [-1.524, 8.054, -8.51], [0.01, 5.576, -7.636], [-3.101, 5.58, -7.639], [-0.008, 0.587, -7.63], [-3.112, 7.478, -7.637], [0.003, 7.472, -7.6], [-0.006, 2.485, -7.6], [-3.104, 4.993, -5.824], [-3.103, 3.093, -5.828], [-0.0, 0.007, -5.818], [-3.108, 8.057, -5.843], [0.001, 4.986, -5.821], [-0.003, 3.088, -5.83], [-1.553, 7.475, -4.931], [-1.553, 5.576, -4.931], [1.553, 2.501, -4.931], [-4.659, 5.576, -4.931], [-1.553, 2.501, -4.931], [1.553, 5.576, -4.931], [-1.553, 4.988, -3.138], [-1.553, 3.089, -3.138], [-4.659, 4.988, -3.138], [-1.553, 8.062, -3.138], [1.553, 4.988, -3.138], [1.553, 3.089, -3.138], [-3.106, 2.501, -2.242], [0.0, 5.576, -2.242], [-3.106, 7.475, -2.242], [-3.106, 5.576, -2.242], [0.0, 2.501, -2.242], [0.0, 0.602, -2.242], [0.0, 4.988, -0.448], [0.0, 3.089, -0.448], [-3.106, 4.988, -0.448], [-3.106, 3.089, -0.448], [0.0, 0.014, -0.448], [-3.106, 8.062, -0.448], [-1.553, 2.501, 0.448], [1.553, 5.576, 0.448], [-1.553, 7.475, 0.448], [-1.553, 5.576, 0.448], [1.553, 2.501, 0.448], [-4.659, 5.576, 0.448], [1.553, 4.988, 2.242], [1.553, 3.089, 2.242], [-1.553, 4.988, 2.242], [-1.553, 3.089, 2.242], [-4.659, 4.988, 2.242], [-1.553, 8.062, 2.242], [0.0, 2.501, 3.138], [0.0, 0.602, 3.138], [-3.106, 2.501, 3.138], [0.0, 5.576, 3.138], [-3.106, 7.475, 3.138], [-3.106, 5.576, 3.138], [0.0, 0.014, 4.931], [-3.106, 8.062, 4.931], [0.0, 4.988, 4.931], [0.0, 3.089, 4.931], [-3.106, 4.988, 4.931], [-3.106, 3.089, 4.931], [1.552, 2.501, 5.818], [-4.661, 5.576, 5.828], [-1.554, 2.508, 5.827], [1.553, 5.581, 5.831], [-1.55, 7.468, 5.818], [-1.553, 5.57, 5.845], [-4.66, 4.972, 7.598], [1.55, 4.989, 7.606], [-1.552, 4.99, 7.639], [-1.547, 8.048, 7.626], [1.559, 3.093, 7.628], [-1.555, 3.093, 7.642], [0.001, 0.628, 8.498], [-3.098, 7.438, 8.485], [-3.14, 5.552, 8.523], [0.028, 5.564, 8.546], [0.003, 2.526, 8.512], [0.001, 7.465, 8.534], [-3.1, 9.952, 10.217], [-3.079, 8.065, 10.277], [-3.072, 4.981, 10.326], [-0.064, 5.01, 10.354], [-3.089, 3.08, 10.364], [0.007, 3.094, 10.367], [-1.588, 5.602, 11.11], [-4.623, 7.541, 11.177], [-4.717, 5.627, 11.241], [-1.524, 7.414, 11.244], [-1.54, 2.559, 11.278], [1.602, 5.563, 11.297], [1.999, 4.528, 12.669], [-5.019, 4.658, 12.689], [-1.965, 3.38, 13.525], [-0.461, 6.841, 13.629], [-3.59, 5.179, 15.045], [0.951, 5.087, 15.078], [-1.799, 7.514, 15.223], [-0.618, 2.867, 15.191], [-0.453, 6.871, 16.877], [-2.014, 3.548, 16.821], [-5.182, 6.032, 17.196], [2.659, 4.354, 17.207], [-0.397, 2.848, 18.858], [-2.11, 7.541, 18.868], [-3.841, 5.418, 18.879], [1.303, 4.974, 18.878], [2.644, 4.36, 20.567], [-5.176, 6.025, 20.574], [-2.017, 3.528, 20.896], [-0.484, 6.874, 20.884]]}, "structure_relaxed_in_r2scan": {"lattice_angstrom": [[3.106, 4.974, 0.0], [-6.212, 4.974, 0.0], [1.836, -2.62, 37.781]], "species": ["P", "P", "Sn", "Sn", "P", "P", "P", "P", "Al", "Al", "N", "N", "Al", "N", "N", "N", "N", "Al", "Al", "Al", "Al", "Al", "Al", "N", "N", "N", "N", "N", "N", "Al", "Al", "Al", "Al", "N", "Al", "N", "Al", "N", "Al", "N", "Al", "N", "Al", "N", "Al", "N", "Al", "N", "Al", "N", "Al", "N", "Al", "N", "Al", "N", "Al", "N", "Al", "N", "Al", "N", "Al", "N", "Al", "N", "Al", "N", "Al", "N", "Al", "N", "Al", "N", "Al", "N", "Al", "N", "Al", "N", "Al", "N", "Al", "N", "Al", "N", "Al", "N", "Al", "N", "Al", "N", "Al", "Al", "Al", "N", "N", "N", "N", "Al", "N", "N", "Al", "Al", "Al", "N", "Al", "Al", "N", "N", "N", "Al", "N", "Al", "Al", "N", "P", "P", "P", "P", "Sn", "Sn", "P", "P", "P", "P", "P", "P", "Sn", "Sn", "P", "P", "P", "P", "P", "P"], "cartesian_positions_angstrom": [[2.594, 5.442, -15.198], [-2.511, 5.407, -15.161], [0.906, 2.929, -15.069], [-0.884, 7.848, -15.036], [-5.486, 4.764, -13.516], [-3.731, 6.044, -13.426], [-0.673, 3.346, -12.859], [-2.643, 2.302, -12.711], [-3.098, 5.085, -11.266], [0.016, 5.102, -11.252], [-3.091, 3.134, -11.2], [-0.022, 3.163, -11.196], [-3.085, 9.829, -11.166], [-3.123, 8.048, -11.02], [-1.536, 5.604, -10.345], [1.584, 5.604, -10.329], [-4.661, 5.561, -10.324], [-4.651, 7.447, -10.342], [-1.592, 7.496, -10.303], [-1.531, 2.508, -10.246], [-1.546, 5.008, -8.529], [1.555, 4.96, -8.527], [-4.654, 4.982, -8.523], [1.512, 3.073, -8.517], [-1.551, 3.107, -8.495], [-1.524, 8.063, -8.494], [0.01, 5.58, -7.631], [-3.1, 5.584, -7.634], [-0.004, 0.589, -7.626], [-3.112, 7.484, -7.642], [0.004, 7.477, -7.604], [-0.004, 2.49, -7.605], [-3.105, 4.994, -5.834], [-3.103, 3.093, -5.818], [-0.0, 0.008, -5.829], [-3.108, 8.058, -5.833], [0.001, 4.987, -5.832], [-0.002, 3.088, -5.82], [-1.553, 7.475, -4.931], [-1.553, 5.576, -4.931], [1.553, 2.501, -4.931], [-4.659, 5.576, -4.931], [-1.553, 2.501, -4.931], [1.553, 5.576, -4.931], [-1.553, 4.988, -3.138], [-1.553, 3.089, -3.138], [-4.659, 4.988, -3.138], [-1.553, 8.062, -3.138], [1.553, 4.988, -3.138], [1.553, 3.089, -3.138], [-3.106, 2.501, -2.242], [0.0, 5.576, -2.242], [-3.106, 7.475, -2.242], [-3.106, 5.576, -2.242], [0.0, 2.501, -2.242], [0.0, 0.602, -2.242], [0.0, 4.988, -0.448], [0.0, 3.089, -0.448], [-3.106, 4.988, -0.448], [-3.106, 3.089, -0.448], [0.0, 0.014, -0.448], [-3.106, 8.062, -0.448], [-1.553, 2.501, 0.448], [1.553, 5.576, 0.448], [-1.553, 7.475, 0.448], [-1.553, 5.576, 0.448], [1.553, 2.501, 0.448], [-4.659, 5.576, 0.448], [1.553, 4.988, 2.242], [1.553, 3.089, 2.242], [-1.553, 4.988, 2.242], [-1.553, 3.089, 2.242], [-4.659, 4.988, 2.242], [-1.553, 8.062, 2.242], [0.0, 2.501, 3.138], [0.0, 0.602, 3.138], [-3.106, 2.501, 3.138], [0.0, 5.576, 3.138], [-3.106, 7.475, 3.138], [-3.106, 5.576, 3.138], [0.0, 0.014, 4.931], [-3.106, 8.062, 4.931], [0.0, 4.988, 4.931], [0.0, 3.089, 4.931], [-3.106, 4.988, 4.931], [-3.106, 3.089, 4.931], [1.552, 2.5, 5.826], [-4.661, 5.575, 5.819], [-1.554, 2.507, 5.836], [1.553, 5.58, 5.822], [-1.55, 7.467, 5.827], [-1.552, 5.57, 5.837], [-4.662, 4.972, 7.6], [1.549, 4.99, 7.608], [-1.554, 4.993, 7.645], [-1.549, 8.046, 7.623], [1.556, 3.092, 7.622], [-1.557, 3.094, 7.64], [-0.0, 0.625, 8.486], [-3.099, 7.438, 8.501], [-3.142, 5.552, 8.508], [0.028, 5.569, 8.53], [0.0, 2.524, 8.522], [-0.002, 7.469, 8.554], [-3.099, 9.949, 10.218], [-3.086, 8.066, 10.267], [-3.073, 4.987, 10.334], [-0.065, 5.008, 10.353], [-3.089, 3.09, 10.364], [-0.003, 3.096, 10.349], [-1.583, 5.631, 11.065], [-4.628, 7.554, 11.184], [-4.716, 5.642, 11.22], [-1.526, 7.43, 11.287], [-1.541, 2.541, 11.284], [1.6, 5.55, 11.263], [1.994, 4.541, 12.684], [-5.034, 4.665, 12.673], [-1.944, 3.339, 13.516], [-0.496, 6.895, 13.672], [-3.571, 5.228, 15.095], [0.922, 5.131, 15.137], [-1.767, 7.69, 15.302], [-0.637, 2.809, 15.222], [-0.457, 6.989, 16.956], [-1.962, 3.554, 16.888], [-5.15, 6.032, 17.231], [2.665, 4.422, 17.25], [-0.349, 2.874, 18.923], [-2.093, 7.659, 18.95], [-3.826, 5.409, 18.929], [1.336, 5.104, 18.929], [2.645, 4.467, 20.641], [-5.146, 6.056, 20.645], [-1.96, 3.537, 20.947], [-0.477, 7.014, 20.944]]}}, {"contact_face": "(10-11)", "contact_strains_percent": [6.0, -5.8], "area_angstrom2": 61.8, "formula": "Al72N72P35Sn14", "electron_barrier_eV": 2.41, "hole_barrier_eV": 3.2, "interface_energy_J_per_m2": 1.84, "rough_electron_barriers_at_the_semiconductors_upper_and_lower_faces_from_the_field_in_its_middle_eV": [2.28, 2.53], "k_mesh": [4, 4, 1], "largest_force_eV_per_angstrom": 0.169, "relaxation_settled": true, "thickest_mixed_layer_angstrom": 0.0, "contact_atoms": 49, "contact_atoms_over_3.6_angstrom_from_the_semiconductors": 33, "structure_from_the_learned_potential": {"lattice_angstrom": [[3.106, 4.974, 0.0], [-9.318, 4.974, 0.0], [-5.23, -0.961, 41.193]], "species": ["P", "P", "P", "Sn", "Sn", "P", "P", "P", "Sn", "P", "P", "Sn", "P", "P", "P", "Sn", "P", "N", "Al", "N", "N", "Al", "Al", "N", "Al", "N", "Al", "Al", "Al", "N", "N", "Al", "N", "N", "Al", "N", "N", "Al", "Al", "Al", "N", "N", "N", "N", "N", "Al", "Al", "Al", "Al", "Al", "N", "Al", "N", "Al", "N", "Al", "N", "Al", "N", "Al", "N", "Al", "N", "Al", "N", "Al", "N", "Al", "N", "Al", "N", "Al", "N", "Al", "N", "Al", "N", "Al", "N", "Al", "N", "Al", "N", "Al", "N", "Al", "N", "Al", "N", "Al", "N", "Al", "N", "Al", "N", "Al", "N", "Al", "N", "Al", "N", "Al", "N", "Al", "N", "Al", "N", "Al", "N", "Al", "N", "Al", "N", "Al", "N", "Al", "N", "Al", "N", "Al", "N", "Al", "N", "Al", "N", "Al", "N", "Al", "N", "Al", "Al", "Al", "Al", "N", "N", "N", "N", "Al", "N", "Al", "Al", "N", "N", "N", "Al", "Al", "N", "Al", "Al", "N", "N", "Al", "N", "Al", "Al", "N", "N", "Al", "Al", "N", "N", "P", "Sn", "P", "P", "Sn", "Sn", "P", "P", "Sn", "Sn", "P", "P", "P", "P", "P", "P", "Sn", "Sn", "P", "P", "P", "P", "P", "P", "P", "P", "P", "P", "P", "P", "Sn", "Sn"], "cartesian_positions_angstrom": [[1.757, 4.675, -16.914], [-6.834, 6.253, -16.889], [-5.826, 8.271, -16.81], [-0.107, 2.162, -16.606], [-4.612, 4.799, -16.812], [-0.924, 5.972, -16.602], [-2.038, 4.043, -16.453], [-2.658, 7.321, -16.42], [-4.935, 9.124, -14.438], [-2.165, 4.044, -14.223], [-2.684, 7.525, -14.183], [0.432, 2.974, -13.502], [-0.676, 0.637, -13.487], [-5.764, 5.536, -13.454], [-3.429, 5.623, -13.423], [-3.272, 1.991, -13.175], [-6.273, 7.531, -12.918], [-6.206, 8.05, -11.251], [3.065, 5.029, -11.245], [0.036, 3.151, -11.254], [-3.122, 3.108, -11.223], [-6.192, 4.841, -11.148], [-3.126, 4.994, -11.123], [-3.116, 8.012, -11.124], [0.012, 4.985, -11.081], [-7.779, 5.567, -10.388], [-1.544, 2.539, -10.358], [-7.783, 7.449, -10.329], [-4.617, 7.438, -10.304], [-1.551, 5.573, -10.306], [1.565, 5.613, -10.294], [-1.582, 7.485, -10.305], [-4.684, 5.554, -10.283], [1.556, 3.086, -8.557], [-7.773, 4.971, -8.529], [-1.543, 3.094, -8.55], [-4.685, 8.055, -8.524], [1.562, 4.988, -8.491], [-4.668, 4.965, -8.482], [-1.554, 4.987, -8.481], [-4.647, 3.073, -8.5], [0.008, 0.605, -7.632], [-6.23, 5.566, -7.63], [0.008, 5.572, -7.621], [-3.111, 5.575, -7.618], [0.002, 2.502, -7.628], [-3.113, 7.475, -7.619], [-6.22, 7.463, -7.618], [-3.095, 2.499, -7.618], [-3.106, 4.986, -5.815], [-3.1, 3.088, -5.834], [0.001, 4.986, -5.815], [0.001, 3.087, -5.843], [-6.216, 4.985, -5.82], [-3.108, 8.062, -5.833], [0.003, 0.014, -5.822], [-6.216, 8.062, -5.838], [-4.659, 2.501, -4.931], [-1.553, 5.576, -4.931], [-1.553, 2.501, -4.931], [1.553, 5.576, -4.931], [-4.659, 7.475, -4.931], [-4.659, 5.576, -4.931], [1.553, 2.501, -4.931], [-7.765, 5.576, -4.931], [-1.553, 4.988, -3.138], [-1.553, 3.089, -3.138], [1.553, 4.988, -3.138], [1.553, 3.089, -3.138], [-4.659, 4.988, -3.138], [-4.659, 3.089, -3.138], [-7.765, 4.988, -3.138], [-4.659, 8.062, -3.138], [-3.106, 2.501, -2.242], [0.0, 5.576, -2.242], [0.0, 2.501, -2.242], [0.0, 0.602, -2.242], [-3.106, 7.475, -2.242], [-3.106, 5.576, -2.242], [-6.212, 7.475, -2.242], [-6.212, 5.576, -2.242], [0.0, 4.988, -0.448], [0.0, 3.089, -0.448], [0.0, 0.014, -0.448], [-6.212, 8.062, -0.448], [-3.106, 4.988, -0.448], [-3.106, 3.089, -0.448], [-6.212, 4.988, -0.448], [-3.106, 8.062, -0.448], [-1.553, 2.501, 0.448], [1.553, 5.576, 0.448], [1.553, 2.501, 0.448], [-7.765, 5.576, 0.448], [-4.659, 2.501, 0.448], [-1.553, 5.576, 0.448], [-4.659, 7.475, 0.448], [-4.659, 5.576, 0.448], [1.553, 4.988, 2.242], [1.553, 3.089, 2.242], [-7.765, 4.988, 2.242], [-4.659, 8.062, 2.242], [-1.553, 4.988, 2.242], [-1.553, 3.089, 2.242], [-4.659, 4.988, 2.242], [-4.659, 3.089, 2.242], [0.0, 2.501, 3.138], [0.0, 0.602, 3.138], [-6.212, 7.475, 3.138], [-6.212, 5.576, 3.138], [-3.106, 2.501, 3.138], [0.0, 5.576, 3.138], [-3.106, 7.475, 3.138], [-3.106, 5.576, 3.138], [0.0, 0.014, 4.931], [-6.212, 8.062, 4.931], [-6.212, 4.988, 4.931], [-3.106, 8.062, 4.931], [0.0, 4.988, 4.931], [0.0, 3.089, 4.931], [-3.106, 4.988, 4.931], [-3.106, 3.089, 4.931], [1.554, 2.501, 5.816], [-7.763, 5.578, 5.835], [-4.66, 7.471, 5.812], [-4.659, 5.573, 5.842], [-1.555, 2.504, 5.821], [1.551, 5.579, 5.833], [-4.655, 2.499, 5.819], [-1.555, 5.574, 5.842], [1.544, 4.991, 7.61], [-7.756, 4.982, 7.611], [-4.654, 4.98, 7.626], [-1.555, 4.989, 7.628], [-4.661, 8.059, 7.616], [-4.65, 3.083, 7.629], [1.555, 3.091, 7.625], [-1.554, 3.089, 7.635], [-3.107, 7.457, 8.477], [0.003, 0.6, 8.506], [-6.21, 7.462, 8.488], [0.002, 2.498, 8.49], [-0.0, 5.578, 8.538], [-6.21, 5.576, 8.543], [-3.109, 5.559, 8.554], [-3.102, 2.501, 8.523], [-6.254, 9.928, 10.254], [-3.109, 8.076, 10.256], [-6.163, 4.974, 10.324], [-0.013, 4.986, 10.327], [0.009, 3.088, 10.312], [-6.218, 8.047, 10.322], [-3.094, 4.993, 10.367], [-3.092, 3.096, 10.381], [-1.589, 7.464, 11.144], [-4.637, 7.482, 11.147], [-7.79, 5.545, 11.165], [1.555, 5.574, 11.168], [-7.771, 7.472, 11.165], [-1.52, 2.472, 11.176], [-1.535, 5.586, 11.23], [-4.653, 5.618, 11.253], [-8.066, 5.212, 12.857], [1.712, 5.139, 13.338], [-5.185, 3.034, 13.396], [-4.29, 8.211, 13.467], [-4.385, 5.381, 13.49], [-1.447, 5.452, 13.507], [1.43, 2.467, 13.589], [-0.817, 2.694, 13.636], [-5.704, 5.388, 16.334], [-1.018, 2.782, 16.371], [-6.188, 9.04, 16.523], [-1.575, 6.548, 16.555], [-3.66, 3.555, 16.694], [0.198, 5.241, 16.712], [-8.331, 5.997, 16.745], [-4.459, 7.719, 16.775], [-2.15, 6.183, 19.147], [-6.834, 8.65, 19.101], [-1.595, 2.404, 19.081], [-6.271, 4.889, 19.136], [-3.355, 3.765, 18.902], [-8.068, 6.213, 19.196], [0.481, 5.383, 18.935], [-4.198, 7.863, 19.106], [-3.754, 3.535, 22.077], [-8.39, 5.989, 21.598], [0.084, 5.186, 22.085], [-4.551, 7.599, 21.736], [-1.709, 6.522, 21.932], [-6.271, 8.964, 21.758], [-1.119, 2.698, 21.736], [-5.791, 5.258, 21.897]]}, "structure_relaxed_in_r2scan": {"lattice_angstrom": [[3.106, 4.974, 0.0], [-9.318, 4.974, 0.0], [-4.798, -0.825, 41.486]], "species": ["P", "P", "P", "Sn", "Sn", "P", "P", "P", "Sn", "P", "P", "Sn", "P", "P", "P", "Sn", "P", "N", "Al", "N", "N", "Al", "Al", "N", "Al", "N", "Al", "Al", "Al", "N", "N", "Al", "N", "N", "Al", "N", "N", "Al", "Al", "Al", "N", "N", "N", "N", "N", "Al", "Al", "Al", "Al", "Al", "N", "Al", "N", "Al", "N", "Al", "N", "Al", "N", "Al", "N", "Al", "N", "Al", "N", "Al", "N", "Al", "N", "Al", "N", "Al", "N", "Al", "N", "Al", "N", "Al", "N", "Al", "N", "Al", "N", "Al", "N", "Al", "N", "Al", "N", "Al", "N", "Al", "N", "Al", "N", "Al", "N", "Al", "N", "Al", "N", "Al", "N", "Al", "N", "Al", "N", "Al", "N", "Al", "N", "Al", "N", "Al", "N", "Al", "N", "Al", "N", "Al", "N", "Al", "N", "Al", "N", "Al", "N", "Al", "N", "Al", "Al", "Al", "Al", "N", "N", "N", "N", "Al", "N", "Al", "Al", "N", "N", "N", "Al", "Al", "N", "Al", "Al", "N", "N", "Al", "N", "Al", "Al", "N", "N", "Al", "Al", "N", "N", "P", "Sn", "P", "P", "Sn", "Sn", "P", "P", "Sn", "Sn", "P", "P", "P", "P", "P", "P", "Sn", "Sn", "P", "P", "P", "P", "P", "P", "P", "P", "P", "P", "P", "P", "Sn", "Sn"], "cartesian_positions_angstrom": [[1.366, 4.263, -17.106], [-7.132, 5.925, -17.102], [-6.193, 7.886, -16.921], [-0.503, 1.752, -16.82], [-4.821, 4.54, -16.882], [-1.169, 5.712, -16.803], [-2.238, 3.816, -16.456], [-2.917, 7.058, -16.517], [-4.956, 9.125, -14.648], [-2.201, 3.984, -14.259], [-2.771, 7.382, -14.316], [0.469, 3.051, -13.487], [-0.678, 0.695, -13.528], [-5.834, 5.587, -13.415], [-3.538, 5.517, -13.474], [-3.281, 1.936, -13.155], [-6.265, 7.602, -12.919], [-6.191, 8.076, -11.23], [3.071, 5.048, -11.276], [0.039, 3.177, -11.219], [-3.116, 3.107, -11.191], [-6.194, 4.855, -11.157], [-3.128, 4.988, -11.152], [-3.105, 8.03, -11.093], [0.004, 5.013, -11.098], [-7.781, 5.586, -10.379], [-1.538, 2.549, -10.36], [-7.777, 7.47, -10.336], [-4.61, 7.445, -10.312], [-1.564, 5.578, -10.291], [1.572, 5.62, -10.297], [-1.576, 7.489, -10.304], [-4.678, 5.563, -10.276], [1.561, 3.092, -8.543], [-7.774, 4.979, -8.546], [-1.543, 3.096, -8.531], [-4.683, 8.061, -8.514], [1.565, 4.996, -8.51], [-4.664, 4.97, -8.495], [-1.558, 4.989, -8.492], [-4.646, 3.079, -8.483], [0.008, 0.609, -7.628], [-6.23, 5.569, -7.628], [0.009, 5.573, -7.62], [-3.112, 5.578, -7.611], [0.005, 2.508, -7.632], [-3.113, 7.48, -7.624], [-6.217, 7.468, -7.623], [-3.094, 2.501, -7.62], [-3.107, 4.986, -5.823], [-3.1, 3.088, -5.823], [0.001, 4.987, -5.825], [0.002, 3.088, -5.833], [-6.216, 4.986, -5.83], [-3.108, 8.063, -5.824], [0.003, 0.015, -5.832], [-6.216, 8.062, -5.829], [-4.659, 2.501, -4.931], [-1.553, 5.576, -4.931], [-1.553, 2.501, -4.931], [1.553, 5.576, -4.931], [-4.659, 7.475, -4.931], [-4.659, 5.576, -4.931], [1.553, 2.501, -4.931], [-7.765, 5.576, -4.931], [-1.553, 4.988, -3.138], [-1.553, 3.089, -3.138], [1.553, 4.988, -3.138], [1.553, 3.089, -3.138], [-4.659, 4.988, -3.138], [-4.659, 3.089, -3.138], [-7.765, 4.988, -3.138], [-4.659, 8.062, -3.138], [-3.106, 2.501, -2.242], [0.0, 5.576, -2.242], [0.0, 2.501, -2.242], [0.0, 0.602, -2.242], [-3.106, 7.475, -2.242], [-3.106, 5.576, -2.242], [-6.212, 7.475, -2.242], [-6.212, 5.576, -2.242], [0.0, 4.988, -0.448], [0.0, 3.089, -0.448], [0.0, 0.014, -0.448], [-6.212, 8.062, -0.448], [-3.106, 4.988, -0.448], [-3.106, 3.089, -0.448], [-6.212, 4.988, -0.448], [-3.106, 8.062, -0.448], [-1.553, 2.501, 0.448], [1.553, 5.576, 0.448], [1.553, 2.501, 0.448], [-7.765, 5.576, 0.448], [-4.659, 2.501, 0.448], [-1.553, 5.576, 0.448], [-4.659, 7.475, 0.448], [-4.659, 5.576, 0.448], [1.553, 4.988, 2.242], [1.553, 3.089, 2.242], [-7.765, 4.988, 2.242], [-4.659, 8.062, 2.242], [-1.553, 4.988, 2.242], [-1.553, 3.089, 2.242], [-4.659, 4.988, 2.242], [-4.659, 3.089, 2.242], [0.0, 2.501, 3.138], [0.0, 0.602, 3.138], [-6.212, 7.475, 3.138], [-6.212, 5.576, 3.138], [-3.106, 2.501, 3.138], [0.0, 5.576, 3.138], [-3.106, 7.475, 3.138], [-3.106, 5.576, 3.138], [0.0, 0.014, 4.931], [-6.212, 8.062, 4.931], [-6.212, 4.988, 4.931], [-3.106, 8.062, 4.931], [0.0, 4.988, 4.931], [0.0, 3.089, 4.931], [-3.106, 4.988, 4.931], [-3.106, 3.089, 4.931], [1.553, 2.5, 5.823], [-7.763, 5.576, 5.828], [-4.659, 7.471, 5.822], [-4.659, 5.572, 5.833], [-1.556, 2.505, 5.83], [1.552, 5.579, 5.824], [-4.655, 2.499, 5.83], [-1.554, 5.574, 5.835], [1.543, 4.992, 7.612], [-7.756, 4.983, 7.618], [-4.653, 4.982, 7.63], [-1.556, 4.992, 7.636], [-4.658, 8.06, 7.613], [-4.65, 3.083, 7.628], [1.554, 3.09, 7.619], [-1.557, 3.091, 7.63], [-3.105, 7.46, 8.498], [-0.001, 0.602, 8.494], [-6.208, 7.466, 8.501], [-0.001, 2.5, 8.501], [0.002, 5.581, 8.525], [-6.208, 5.577, 8.527], [-3.11, 5.562, 8.543], [-3.101, 2.506, 8.545], [-6.26, 9.935, 10.261], [-3.099, 8.08, 10.259], [-6.152, 4.98, 10.326], [-0.016, 4.993, 10.331], [0.006, 3.094, 10.295], [-6.215, 8.058, 10.308], [-3.1, 4.998, 10.382], [-3.09, 3.099, 10.379], [-1.584, 7.462, 11.178], [-4.632, 7.489, 11.174], [-7.785, 5.554, 11.111], [1.553, 5.577, 11.163], [-7.771, 7.474, 11.16], [-1.514, 2.48, 11.208], [-1.538, 5.589, 11.199], [-4.653, 5.628, 11.24], [-8.052, 5.192, 12.812], [1.659, 5.164, 13.372], [-5.176, 2.996, 13.446], [-4.291, 8.238, 13.458], [-4.382, 5.361, 13.568], [-1.454, 5.415, 13.523], [1.399, 2.439, 13.555], [-0.832, 2.737, 13.637], [-5.735, 5.234, 16.415], [-0.998, 2.608, 16.505], [-6.203, 8.819, 16.604], [-1.584, 6.382, 16.632], [-3.695, 3.375, 16.859], [0.197, 5.06, 16.844], [-8.37, 5.794, 16.647], [-4.469, 7.527, 16.916], [-2.175, 5.989, 19.25], [-6.854, 8.431, 19.221], [-1.612, 2.196, 19.222], [-6.313, 4.683, 19.334], [-3.401, 3.55, 19.077], [-8.174, 5.969, 19.415], [0.475, 5.218, 19.079], [-4.204, 7.674, 19.324], [-3.768, 3.298, 22.171], [-8.372, 5.793, 21.766], [0.163, 4.966, 22.161], [-4.45, 7.412, 21.879], [-1.646, 6.301, 21.998], [-6.17, 8.766, 21.951], [-1.096, 2.481, 21.932], [-5.754, 5.068, 22.02]]}}], "run_times": ["structure search with the learned potential PET-MAD, 2 runs (136 to 193 atoms): 440 to 762 s each on 16 vCPUs (AMD EPYC, Intel Xeon).", "r²SCAN relaxation in our DFT code, 2 runs (136 to 193 atoms): 126 to 673 s each on 16 vCPUs (Intel Xeon).", "r²SCAN single point in our DFT code (136 atoms): 354 s on 16 vCPUs (Intel Xeon).", "r²SCAN single point in our DFT code (193 atoms): 279 s on 16 vCPUs (Intel Xeon)."]}